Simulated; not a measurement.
{"formula": "Ba3BiHf2O9", "space_group": "P-3m1", "property": "electric field gradients and quadrupole couplings", "method": {"name": "r²SCAN", "program": "dft", "known_error": "In our tests on 74 crystals, none a known magnet or with a U, 83 quadrupole couplings lay typically 10% from the measured ones, but small ones can be far off, and in four salts with nearly degenerate d orbitals Fe's Mössbauer splittings were mostly 1.6 to 3 times too large."}, "notes": ["The gradients are for atoms at rest. Vzz is the tensor's principal value of largest size. A coupling is the size of eQVzz/h, for the isotope's tabulated quadrupole moment Q (Stone, IAEA, INDC(NDS)-0833, 2021, and for Bi arXiv:2503.19488). A site's number counts its element's sites in the structure's order. The gradients are calculated with harder PAW data than usual, which can change the gradients at elements other than Bi by about a tenth.", "Spin–orbit coupling is left out, which can move the gradients at and beside Bi and Hf. In our tests it moved some heavy elements' by next to nothing, and Bi's in Bi₂Se₃ by over half.", "The gradients are those of the magnetic state, whose order, uneven filling of the orbitals or slight distortion can give a site a gradient or an asymmetry that the structure's symmetry forbids. Where it makes a site's atoms differ, the largest is given. An NQR line leaves out the hyperfine field of that order, which would split it.", "The remaining notes are on the crystal's structure and ground state.", "r²SCAN can choose the wrong magnetic order, or give one to a crystal that really has none."], "caution": "The crystal's structure or ground state is in some doubt; see the notes after the results.", "structure": {"cell": {"a": 6.002, "c": 7.362}, "sites": [["Ba", "1a", 0, 0, 0], ["Ba", "2d", "1/3", "2/3", 0.3356], ["Bi", "1b", 0, 0, 0.5], ["Hf", "2d", "1/3", "2/3", 0.8413], ["O", "3e", 0.5, 0, 0], ["O", "6i", 0.1724, 0.8276, 0.6756]], "relaxed_in": "r²SCAN", "starting_structure": "a calculated one from the Alexandria database"}, "values": {"sites": {"Ba1": {"Vzz_1e21_V_per_m2": 0.53, "asymmetry": 0.0, "isotope": "137Ba", "quadrupole_coupling_size_MHz": 3.02, "highest_NQR_line_MHz": 1.51}, "Ba2": {"Vzz_1e21_V_per_m2": -0.123, "asymmetry": 0.0, "isotope": "137Ba", "quadrupole_coupling_size_MHz": 0.7, "highest_NQR_line_MHz": 0.35}, "Bi": {"Vzz_1e21_V_per_m2": -1.12, "asymmetry": 0.0, "Vzz_axis": "along c", "isotope": "209Bi", "quadrupole_coupling_size_MHz": 11.4, "highest_NQR_line_MHz": 1.9}, "Hf": {"Vzz_1e21_V_per_m2": 1.01, "asymmetry": 0.0, "isotope": "177Hf", "quadrupole_coupling_size_MHz": 82.2, "highest_NQR_line_MHz": 17.6}, "O1": {"Vzz_1e21_V_per_m2": 0.38, "asymmetry": 0.65, "isotope": "17O", "quadrupole_coupling_size_MHz": 0.237, "highest_NQR_line_MHz": 0.066}, "O2": {"Vzz_1e21_V_per_m2": 4.94, "asymmetry": 0.01, "isotope": "17O", "quadrupole_coupling_size_MHz": 3.06, "highest_NQR_line_MHz": 0.917}}}, "ground_state": {"method": "r²SCAN", "program": "dft", "energy_above_hull_meV_per_atom": 54, "magnetic_order": "ferromagnetic", "kind_of_order_is_decided_in_this_method": false}, "notes_on_the_results": {"notes": ["By Löwdin's projections, Bi's p orbital along the axis of Vzz holds 0.55 electrons, and the two across it 0.55 each on average. These counts move charge from anions to cations, so they compare only between sites with like neighbours, and to about 0.03 electron. In our tests an imbalance of under 0.2 electron followed the gradient poorly.", "The remaining notes are on the crystal's structure and ground state.", "The magnetic order is undecided, since a rougher run with opposed spins, which are slight within the atomic spheres, ended near or below parallel spins and wasn't followed up.", "In r²SCAN, a gap as narrow as this crystal's is often half the real one, or less.", "By the formula's charges, its Bi has a partly filled s shell, so in the real crystal those ions may split into two valences, and have no moments. In our tests the lowest forms of BaBiO₃, SrBiO₃ and BiO₂ had two Bi sites and no moments."]}, "run_times": {"this_property": ["r²SCAN single point with electric field gradients (15 atoms, 144 k-points, spin-polarised, 800 eV cutoff): 80 s on 4 vCPUs (AMD EPYC).", "r²SCAN single point (15 atoms, 144 k-points, spin-polarised): 48 s on 4 vCPUs (AMD EPYC).", "Together these used 8.5 vCPU-minutes."]}}